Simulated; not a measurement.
{"formula": "Ga2VI8", "space_group": "C2/m", "property": "effective masses", "method": {"name": "r²SCAN+U+rVV10 without spin–orbit coupling or phonons, as the bare bands' conductivity masses, averaged over each edge's carriers at 300 K", "program": "The DFT code and BoltzTraP2 26.3.1"}, "notes": ["A carrier's mass is the harmonic mean over directions.", "The distance to the next band is the least at one k-point, among the states within 0.1 eV of the edge.", "The moments are held in their order, which a real crystal may have lost at 300 K. Another order, even of nearly the same energy, can halve or double a heavy mass.", "Values are capped at 50 mₑ. A heavier mass is only rough, and the interpolation's noise can make it far too light.", "These masses can depend strongly on the U, and with the same U two codes differed by a quarter in one of our tests. Real carriers in such a crystal may hop as small polarons, which are left out.", "The remaining notes are on the crystal's structure and ground state.", "In our tests on five chlorides and bromides, the gap in r²SCAN with a U was up to 1.5 eV too narrow.", "r²SCAN+U+rVV10 can choose the wrong magnetic order, or give one to a crystal that really has none."], "caution": "Some of these results are doubtful; see the notes after them.", "structure": {"cell": {"a": 14.384, "b": 8.64, "c": 6.804, "beta": 92.45}, "sites": [["Ga", "4i", 0.1726, 0, 0.6136], ["V", "2a", 0, 0, 0], ["I", "4i", 0.1728, 0, 0.2354], ["I", "4i", 0.3407, 0, 0.7313], ["I", "8j", 0.0811, 0.2295, 0.7586]], "relaxed_in": "r²SCAN+U+rVV10 (U = 1 eV on V)", "starting_structure": "a calculated one from the Open Quantum Materials Database"}, "values": {"electron_mass_mₑ": 0.62, "electron_masses_by_direction_mₑ": {"at 2° from a": 0.39, "along b": 0.52, "at 2° from the normal to the ab plane": 3.0}, "electron_density_of_states_mass_mₑ": 1.0, "effective_density_of_conduction_states_at_300_K_per_cm3": 2.6e+19, "distance_to_the_next_conduction_band_of_its_spin_eV": 0.44, "hole_mass_mₑ": 6.1, "hole_masses_by_direction_mₑ": {"along b": 2.9, "at 21° from [101]": 7.5, "at 19° from [10−1]": "over 50"}, "hole_density_of_states_mass_mₑ": 4.8, "effective_density_of_valence_states_at_300_K_per_cm3": 2.6e+20, "distance_to_the_next_valence_band_of_its_spin_eV": 0.03}, "ground_state": {"method": "r²SCAN+U+rVV10", "program": "dft", "energy_above_hull_meV_per_atom": 5, "magnetic_order": "antiferromagnetic"}, "notes_on_the_results": {"notes": ["Holes: 2.94 mₑ along b, 7.48 at 21° from [101] and 54 at 19° from [10−1], with a harmonic mean of 6.10. Their density-of-states mass, with all bands and valleys, is 4.78 mₑ. At the edge's own wavevector, the next band of its spin lies 0.12 eV lower. Among the states within 0.1 eV of the edge, that vertical distance falls to about 0.03 eV.", "The magnetic cell is twice as large as the crystal's primitive cell. That folds the bands, so the next band can be the same one, brought from another wavevector.", "The remaining notes are on the crystal's structure and ground state.", "The crystal's relaxation moved far from the starting structure."], "on_the_method": {"known_error": "We have no test on magnets or on bands as narrow as its holes', whose masses depend strongly on the functional and the U, and whose real carriers often hop as small polarons."}}, "run_times": {"this_property": ["r²SCAN+U+rVV10 single point with band energies, 7 runs (22 atoms, 45 k-points, spin-polarised): from 31 s (bands at 1 k-point) to 8.9 min (bands at 320 k-points) on 16 vCPUs (Intel Xeon), summing to 35 min.", "BoltzTraP2, band interpolation and Boltzmann transport (22 atoms, 14 bands, 630 irreducible k-points): 15 s on 4 vCPUs (AMD EPYC).", "Together these used 9.3 vCPU-hours."]}}